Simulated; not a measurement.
{"formula": "Eu", "space_group": "Cmme", "property": "electric field gradients and quadrupole couplings", "method": {"name": "r²SCAN", "program": "dft", "known_error": "In our tests on 74 crystals, none a known magnet or with a U, 83 quadrupole couplings lay typically 10% from the measured ones, but small ones can be far off, and in four salts with nearly degenerate d orbitals Fe's Mössbauer splittings were mostly 1.6 to 3 times too large."}, "notes": ["The gradients are for atoms at rest. Vzz is the tensor's principal value of largest size. A coupling is the size of eQVzz/h, for the isotope's tabulated quadrupole moment Q (Stone, IAEA, INDC(NDS)-0833, 2021).", "Spin–orbit coupling is left out, which can move the gradients at and beside Eu. In our tests it moved some heavy elements' by next to nothing, and Bi's in Bi₂Se₃ by over half.", "We haven't compared a gradient at Eu with measurement, so the known error doesn't cover it.", "The gradients are those of the magnetic state, whose order, uneven filling of the orbitals or slight distortion can give a site a gradient or an asymmetry that the structure's symmetry forbids. Where it makes a site's atoms differ, the largest is given. An NQR line leaves out the hyperfine field of that order, which would split it.", "The remaining notes are on the crystal's structure and ground state.", "r²SCAN puts Eu's filled 4f levels too high, which narrows the gap of a compound of divalent Eu or closes it, and its volume can be 5% too small.", "r²SCAN can choose the wrong magnetic order in a metal."], "caution": "The crystal's structure or ground state is in some doubt; see the notes after the results.", "values": {"sites": {"Eu": {"Vzz_1e21_V_per_m2": 1.28, "asymmetry": 0.16, "Vzz_axis": "along c", "isotope": "151Eu", "quadrupole_coupling_size_MHz": 27.9, "highest_NQR_line_MHz": 8.32}}}, "structure": {"cell": {"a": 4.588, "b": 6.152, "c": 6.132}, "sites": [["Eu", "4g", 0, 0.25, 0.2346]], "relaxed_in": "r²SCAN", "starting_structure": "a measured one from the Crystallography Open Database"}, "ground_state": {"method": "r²SCAN", "program": "dft", "energy_above_hull_meV_per_atom": 0, "magnetic_order": "antiferromagnetic"}, "notes_on_the_results": {"notes": ["The remaining notes are on the crystal's structure and ground state.", "Its volume ends 8% smaller than in the measured structure from which it began, which is beyond the usual error.", "The crystal's relaxation began in space group Im-3m with 1 atom in the primitive cell, and didn't keep that symmetry.", "A non-collinear magnetic order, of which none was calculated, is likely to be lower."]}, "run_times": {"this_property": ["r²SCAN single point with electric field gradients, 2 runs (4 atoms, spin-polarised): 37 s (2,592 k-points) and 72 s (5,760 k-points) on 16 vCPUs (AMD EPYC)."]}}